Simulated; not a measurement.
{"title": "The resistivity that dilute Pt adds to Cu", "method": "Plane-wave PAW DFT in our DFT code, at 570 eV with a Fermi–Dirac smearing of 0.1 eV. In a small cell of 64 sites, r²SCAN relaxed each defect from one or more shaken starts with no symmetry, and the lowest end was searched for lower electronic and magnetic states in each functional but LAK, which is run without spin, and only where r²SCAN finds no moment. A moment that gains under 0.01 eV is dropped. That form, and up to two within 0.2 eV of it, were then relaxed with their symmetry held in a large cell of 216 sites at the crystal's own lattice, which chose between them. The resistivity is that of a lone defect in the infinite metal, to all orders in the large cell's self-consistent potential (on 4×4×4 k-points), and is averaged over its equivalent sites and orientations. One at.% is one defect for each 100 of the crystal's atoms. PBEsol, RPBE and LAK take the same structure, scaled to their own volume of the crystal. It's the cold, dilute limit, with no phonons, clusters or Kondo effect, and with no spin–orbit coupling unless that is named.", "our tests": "In our r²SCAN tests on about ten symmetric defects in six good metals, a denser mesh or a smearing of 0.04 eV changed the resistivity by at most 2%, and a cell of half the size by at most 4% (or 5% for one very weak scatterer). On 28 impurities' places, about twice as many fresh starts of the same kinds found nothing lower by more than about 0.01 eV, but other kinds of start often did. The functionals' spread is no bound on the error. Where H, B, C, N, O, F, P, S, Cl or Ar stands for a host atom, it was also searched from farther off that site. That found a lower form or pair at about one site in five, as their records say. Other guests had that search only in a few roomy hosts. About 600 of the searched sites also had a wider search in VASP, which led to a still lower form or pair at about 4% of them, so some of the rest probably have one too.", "lab check": "This method passed its lab check on elemental metals. The main method differed from the measured residual resistivities of 67 solutes and vacancies, in 12 elemental metals, by 30% on average, where our limit for passing is 35%. The 6 vacancies were off by a factor of 1.6 on average (5 too high), and the 12 solutes in cobalt by a factor of 1.6 on average (11 too low). The worst was a magnetic solute, too low by a factor of 4.9 in r²SCAN, but within a quarter in three other functionals. The main method differed from 6 less certain values, among them Ru's only two, by a factor of 2.3 on average. We found no measurement for Rh, Ir or a compound.", "host": {"formula": "Cu", "structure": "fcc", "space group": "Fm-3m (225)", "a, b and c in r²SCAN, Å": [3.576, 3.576, 3.576]}, "defects": [{"defect": "Pt on the Cu site", "the added resistivity in the dilute limit, in µΩ·cm per at.%, as a mean over directions": {"r²SCAN": 1.6, "PBEsol": 1.65, "RPBE": 1.54, "LAK": 1.59}, "the methods' range, as % of their mean": 7, "that resistivity from the small cell, in r²SCAN": {"relaxed": 1.56, "with the host's atoms left on their sites": 1.55, "relaxed, with spin–orbit coupling": 1.81}, "the relaxed defect, in r²SCAN": {"nearest atoms' distances from it, Å (and those of their sites in the perfect crystal)": ["12 Cu at 2.57 (2.53)"], "largest move of a host atom, Å": 0.05, "swelling of the crystal at a fixed number of sites, Å³, from the stress": 5.1, "Bader charge, e": -0.74}, "search": {"starts": 1}, "doubts": ["Some of these results are doubtful; see the notes after them."], "notes_on_the_results": {"doubts": ["Spin–orbit coupling, which these values lack, raises the small cell's by 16%."]}}], "series": ["The resistivity of Pt in place of an atom in conductors for wiring", "The resistivity of foreign atoms on the Cu site of Cu"], "structures, in r²SCAN": {"crystal": {"primitive vectors, Å": [[0.0, 1.7879, 1.7879], [1.7879, 0.0, 1.7879], [1.7879, 1.7879, 0.0]], "atoms, Å": ["Cu 0 0 0"], "supercell, in primitive vectors": [[6, 0, 0], [0, 6, 0], [0, 0, 6]]}, "Pt on the Cu site": {"place in the crystal, Å": [0.0, 0.0, 0.0], "nearest atoms, from there": ["Pt 0 0 0", "Cu 1.821 1.821 0", "Cu -1.821 -1.821 0", "Cu 1.821 0 1.821", "Cu 0 -1.821 1.821", "Cu -1.821 0 -1.821", "Cu 0 1.821 -1.821", "Cu 0 1.821 1.821", "Cu -1.821 0 1.821", "Cu -1.821 1.821 0", "Cu 0 -1.821 -1.821", "Cu 1.821 0 -1.821", "Cu 1.821 -1.821 0", "Cu 0 0 3.585", "Cu 0 3.585 0", "Cu -3.585 0 0", "Cu 3.585 0 0", "Cu 0 -3.585 0", "Cu 0 0 -3.585"]}}, "run_times": ["r²SCAN relaxation of the perfect crystal in our DFT code (1 atoms): 4 s on 8 vCPUs (AMD EPYC).", "r²SCAN relaxations from several starts, without symmetry, in our DFT code (64 atoms): 610 s on 16 vCPUs (AMD EPYC).", "r²SCAN search for lower electronic states in our DFT code (64 atoms): 339 s on 16 vCPUs (AMD EPYC).", "PBEsol stresses of the perfect crystal, for its volume, in our DFT code (1 atoms): 5 s on 8 vCPUs (AMD EPYC).", "PBEsol search for lower electronic states in our DFT code (64 atoms): 206 s on 16 vCPUs (AMD EPYC).", "RPBE stresses of the perfect crystal, for its volume, in our DFT code (1 atoms): 6 s on 8 vCPUs (AMD EPYC).", "RPBE search for lower electronic states in our DFT code (64 atoms): 159 s on 16 vCPUs (AMD EPYC).", "r²SCAN relaxation in our DFT code (216 atoms): 113 s on 16 vCPUs (AMD EPYC).", "r²SCAN residual resistivity in our DFT code, 3 runs (64 to 216 atoms): 38 to 304 s each on 16 vCPUs (AMD EPYC).", "PBEsol residual resistivity in our DFT code (216 atoms): 267 s on 16 vCPUs (AMD EPYC).", "RPBE residual resistivity in our DFT code (216 atoms): 249 s on 16 vCPUs (AMD EPYC).", "LAK stresses of the perfect crystal, for its volume, in our DFT code (1 atoms): 6 s on 8 vCPUs (AMD EPYC).", "LAK residual resistivity in our DFT code (216 atoms): 393 s on 16 vCPUs (AMD EPYC).", "r²SCAN+SOC residual resistivity in our DFT code (64 atoms): 326 s on 16 vCPUs (AMD EPYC).", "r²SCAN single point on the perfect supercell in our DFT code, 2 runs (64 to 216 atoms): 12 to 35 s each on 16 vCPUs (AMD EPYC).", "PBEsol single point on the perfect supercell in our DFT code (216 atoms): 30 s on 16 vCPUs (AMD EPYC).", "RPBE single point on the perfect supercell in our DFT code (216 atoms): 32 s on 16 vCPUs (AMD EPYC).", "r²SCAN stresses of the perfect crystal, for its volume, in our DFT code (1 atoms): 7 s on 8 vCPUs (AMD EPYC)."]}